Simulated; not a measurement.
{"material": "ScNiSi on diamond(001)", "family": "contacts to diamond", "design": {"semiconductor": "diamond", "face": "(001)", "contact": "ScNiSi", "termination": null}, "name": "ScNiSi on diamond(001)", "semiconductor": "diamond", "semiconductor_face": "(001)", "contact": "ScNiSi", "contact_structure": "relaxed from COD 1523283", "contact_space_group": "Pnma", "spin": "none, so any magnetic order is left out", "terminating_element": null, "segregated_element": null, "method": "Periodic cells of alternating semiconductor and contact, each with two interfaces and its own orientation of the contact, which takes the strain. The learned potential PET-MAD chose each cell's endings and arrangement. Our DFT code then relaxed all but the semiconductor's middle in r²SCAN (PAW, 480 eV). A barrier joins r²SCAN's Fermi level to the bulk's HSE06 band edges through the electrostatic potential in that middle, with spin–orbit coupling in the valence edge. It and the interface energy are means of the cell's two interfaces. The interface energy is against the bulk semiconductor and the strained contact, whose strain energy is the learned potential's, at the chemical potentials given, which are in the middle of any range that is left free, and against the pure element for any added atoms. That with no reservoir has each cell at the potentials that favour it least, of those that the two crystals allow. A relaxation has settled once its forces are under 0.12 eV/Å and the next step promises under 0.03 eV, or once they are under 0.35 eV/Å and two steps have gained under 0.03 eV.", "check_against_measurements": {"summary": "This method failed its comparison with measurements on such contacts. Against published hole barriers of 38 contacts on bare or terminated diamond, it was 0.62 eV off (root mean square), and 0.31 eV too high on average. The difference between two contacts or terminations was 0.66 eV off, which ties with the 0.67 eV of predicting none. Compounds and interface energies are unchecked. That comparison came before terminated faces were made to keep their order, and a rerun of most of those cases was no better. The calculated gap is 5.30 eV, against a measured 5.47 (as quoted by Baumann and Nemanich, Journal of Applied Physics 83, 2072, 1998). So these values are this method's, and aren't known to be a real contact's.", "properties": {}}, "notes": ["with one cell, the barrier is that of the arrangement found, and another search could give a different one", "every interface is clean and at 0 K; the search lets the outer 3 to 4 Å of each crystal mix, which for a reactive metal can take up most or all of the contact, as that may be only 11 Å thick", "the search is short and can miss the lowest arrangement, and the barriers have no image lowering or band bending", "the k-mesh is shifted to leave out the zone's centre, so states at a band's very edge aren't sampled; a negative barrier means that the Fermi level lies in the band, and its size is rough", "VASP supplied the band edges' small steps from the k-mesh to the true extrema, and the spin–orbit shift"], "electron_barrier_eV": 3.54, "hole_barrier_eV": 1.76, "hse06_band_gap_eV": 5.3, "interface_energy_J_per_m2": 3.58, "interface_energy_with_no_reservoir_J_per_m2": 5.03, "values_are": "means over the cells", "cells_without_a_result": 0, "barrier_standard_error_eV": 0.14, "barrier_standard_error_is": "from the 0.14 eV by which such a contact's cells usually scatter", "chemical_potentials_against_the_elements_eV": {"C": 0.0, "Sc": -0.92, "Ni": -0.92, "Si": -0.92}, "cells": [{"contact_face": "(110)", "contact_strains_percent": [3.1, -5.7], "area_angstrom2": 50.7, "formula": "C168Ni15Sc20Si15", "electron_barrier_eV": 3.54, "hole_barrier_eV": 1.76, "interface_energy_J_per_m2": 3.58, "rough_electron_barriers_at_the_semiconductors_upper_and_lower_faces_from_the_field_in_its_middle_eV": [3.46, 3.62], "k_mesh": [4, 4, 1], "largest_force_eV_per_angstrom": 0.309, "relaxation_settled": true, "thickest_mixed_layer_angstrom": 0.0, "contact_atoms": 50, "contact_atoms_over_3.6_angstrom_from_the_semiconductors": 32, "structure_from_the_learned_potential": {"lattice_angstrom": [[5.035, 5.035, 0.0], [-5.035, 5.035, 0.0], [0.565, -0.388, 33.477]], "species": ["Si", "Ni", "Si", "Ni", "Sc", "Sc", "Ni", "Si", "Ni", "Sc", "Sc", "Sc", "C", "C", "C", "C", "C", "C", "C", "C", "C", "C", "C", "C", "C", "C", "C", "C", "C", "C", "C", "C", "C", "C", "C", "C", "C", "C", "C", "C", "C", "C", "C", "C", "C", "C", "C", "C", "C", "C", "C", "C", "C", "C", "C", "C", "C", "C", "C", "C", "C", "C", "C", "C", "C", "C", "C", "C", "C", "C", "C", "C", "C", "C", "C", "C", "C", "C", "C", "C", "C", "C", "C", "C", "C", "C", "C", "C", "C", "C", "C", "C", "C", "C", "C", "C", "C", "C", "C", "C", "C", "C", "C", "C", "C", "C", "C", "C", "C", "C", "C", "C", "C", "C", "C", "C", "C", "C", "C", "C", "C", "C", "C", "C", "C", "C", "C", "C", "C", "C", "C", "C", "C", "C", "C", "C", "C", "C", "C", "C", "C", "C", "C", "C", "C", "C", "C", "C", "C", "C", "C", "C", "C", "C", "C", "C", "C", "C", "C", "C", "C", "C", "C", "C", "C", "C", "C", "C", "C", "C", "C", "C", "C", "C", "C", "C", "C", "C", "C", "C", "Sc", "Sc", "Sc", "Si", "Ni", "Si", "Sc", "Sc", "Si", "Ni", "Si", "Ni", "Sc", "Sc", "Ni", "Si", "Si", "Ni", "Sc", "Sc", "Ni", "Si", "Si", "Ni", "Sc", "Sc", "Ni", "Si", "Si", "Ni", "Sc", "Sc", "Ni", "Si", "Si", "Ni", "Sc", "Sc"], "cartesian_positions_angstrom": [[3.283, 3.706, -11.762], [-1.328, 3.775, -11.68], [1.633, 7.589, -11.533], [1.256, 2.628, -11.366], [3.744, 6.27, -10.53], [-1.16, 6.332, -10.492], [0.066, 8.865, -10.487], [-3.801, 6.121, -9.764], [1.273, 6.333, -9.715], [0.049, 3.728, -9.252], [-2.739, 3.79, -9.14], [2.782, 3.763, -9.047], [-1.256, 2.108, -8.002], [-1.242, 7.067, -8.019], [3.781, 5.509, -8.001], [-1.262, 5.434, -8.007], [1.27, 5.435, -7.962], [1.255, 7.099, -7.948], [-3.787, 5.496, -7.927], [1.272, 2.149, -7.916], [-0.003, 7.436, -7.176], [-0.014, 0.116, -7.155], [2.518, 7.451, -7.139], [-2.511, 5.137, -7.141], [-0.006, 5.11, -7.143], [-2.489, 7.451, -7.123], [2.526, 5.146, -7.128], [-0.001, 2.437, -7.118], [-0.004, 8.804, -6.345], [-2.514, 3.78, -6.313], [2.54, 3.782, -6.3], [-0.007, 3.777, -6.301], [-0.008, 1.258, -6.146], [2.529, 6.297, -6.138], [-0.01, 6.284, -6.144], [-2.504, 6.29, -6.134], [3.79, 3.781, -5.395], [1.256, 8.808, -5.406], [-1.256, 3.782, -5.378], [1.257, 3.782, -5.381], [1.262, 6.292, -5.293], [1.253, 1.253, -5.292], [3.783, 6.293, -5.296], [-1.256, 6.291, -5.274], [-3.783, 5.016, -4.454], [-1.26, 7.562, -4.443], [1.265, 7.565, -4.451], [1.26, 5.031, -4.449], [-1.257, 2.531, -4.445], [3.776, 5.023, -4.447], [1.257, 2.52, -4.446], [-1.258, 5.028, -4.441], [0.0, 0.0, -3.561], [0.0, 2.518, -3.561], [-2.518, 2.518, -3.561], [-2.518, 5.036, -3.561], [2.518, 2.518, -3.561], [2.518, 5.036, -3.561], [0.0, 5.036, -3.561], [0.0, 7.553, -3.561], [0.0, 1.259, -2.67], [0.0, 3.777, -2.67], [-2.518, 3.777, -2.67], [-2.518, 6.294, -2.67], [2.518, 3.777, -2.67], [2.518, 6.294, -2.67], [0.0, 6.294, -2.67], [0.0, 8.812, -2.67], [-3.777, 3.777, -1.78], [1.259, 1.259, -1.78], [-1.259, 1.259, -1.78], [-1.259, 3.777, -1.78], [-1.259, 6.294, -1.78], [3.777, 3.777, -1.78], [1.259, 3.777, -1.78], [1.259, 6.294, -1.78], [-3.777, 5.036, -0.89], [1.259, 2.518, -0.89], [-1.259, 2.518, -0.89], [-1.259, 5.036, -0.89], [-1.259, 7.553, -0.89], [3.777, 5.036, -0.89], [1.259, 5.036, -0.89], [1.259, 7.553, -0.89], [-2.518, 2.518, 0.0], [-2.518, 5.036, 0.0], [0.0, 0.0, 0.0], [0.0, 2.518, 0.0], [0.0, 5.036, 0.0], [0.0, 7.553, 0.0], [2.518, 2.518, 0.0], [2.518, 5.036, 0.0], [-2.518, 3.777, 0.89], [-2.518, 6.294, 0.89], [0.0, 1.259, 0.89], [0.0, 3.777, 0.89], [0.0, 6.294, 0.89], [0.0, 8.812, 0.89], [2.518, 3.777, 0.89], [2.518, 6.294, 0.89], [-1.259, 1.259, 1.78], [-1.259, 3.777, 1.78], [-3.777, 3.777, 1.78], [1.259, 1.259, 1.78], [1.259, 3.777, 1.78], [1.259, 6.294, 1.78], [-1.259, 6.294, 1.78], [3.777, 3.777, 1.78], [-1.259, 2.518, 2.67], [-1.259, 5.036, 2.67], [-3.777, 5.036, 2.67], [1.259, 2.518, 2.67], [1.259, 5.036, 2.67], [1.259, 7.553, 2.67], [-1.259, 7.553, 2.67], [3.777, 5.036, 2.67], [0.0, 0.0, 3.561], [0.0, 2.518, 3.561], [-2.518, 2.518, 3.561], [-2.518, 5.036, 3.561], [2.518, 2.518, 3.561], [2.518, 5.036, 3.561], [0.0, 5.036, 3.561], [0.0, 7.553, 3.561], [-2.519, 6.297, 4.447], [2.516, 6.292, 4.441], [-2.524, 3.769, 4.448], [2.515, 3.778, 4.447], [-0.002, 1.263, 4.46], [0.002, 3.778, 4.456], [-0.001, 6.297, 4.453], [0.008, 8.81, 4.451], [-3.763, 3.768, 5.339], [-3.764, 6.3, 5.34], [3.757, 6.287, 5.332], [-1.272, 6.293, 5.334], [1.276, 6.297, 5.338], [-1.277, 3.774, 5.336], [3.767, 3.775, 5.336], [1.272, 3.777, 5.344], [-3.764, 5.029, 6.23], [1.271, 5.04, 6.235], [-1.274, 5.032, 6.223], [1.274, 7.552, 6.234], [1.278, 2.524, 6.23], [-1.276, 7.553, 6.23], [3.749, 5.039, 6.23], [-1.268, 2.504, 6.226], [-0.006, 5.036, 7.074], [-0.001, 0.002, 7.069], [0.002, 7.55, 7.065], [0.008, 2.507, 7.066], [2.512, 2.516, 7.171], [2.509, 5.046, 7.183], [-2.514, 5.018, 7.171], [2.516, 7.539, 7.18], [-0.004, 8.824, 7.91], [0.001, 3.779, 7.914], [0.001, 6.286, 7.921], [0.002, 1.248, 7.918], [-2.525, 6.273, 8.074], [-2.524, 3.764, 8.092], [2.511, 3.797, 8.091], [2.515, 6.284, 8.129], [-1.159, 8.842, 8.897], [-1.182, 6.284, 8.893], [1.178, 1.254, 8.904], [-1.156, 3.775, 8.908], [1.146, 8.815, 8.912], [1.147, 3.798, 8.919], [1.134, 6.276, 8.957], [-1.139, 1.246, 8.944], [-0.898, 7.573, 9.683], [-0.78, 2.512, 9.714], [0.783, 7.548, 9.721], [0.843, 2.522, 9.731], [-4.179, 5.038, 9.774], [-0.854, 5.024, 9.771], [4.267, 5.045, 9.783], [0.774, 5.036, 9.793], [2.567, 4.043, 10.868], [-2.524, 3.546, 10.874], [-2.447, 6.32, 10.974], [-0.006, 7.576, 11.507], [-0.072, 2.48, 11.517], [2.784, 6.398, 12.253], [0.153, 5.042, 12.252], [-4.913, 5.104, 12.348], [1.423, 2.72, 13.189], [1.382, 7.847, 13.275], [-2.378, 4.772, 13.414], [2.667, 4.679, 13.598], [-1.14, 7.357, 14.115], [-1.049, 2.401, 14.352], [-3.684, 6.147, 14.864], [1.242, 6.163, 14.815], [4.31, 4.885, 15.184], [-0.876, 4.974, 15.198], [1.623, 3.716, 15.923], [-3.413, 3.712, 15.945], [2.825, 6.242, 16.572], [-2.191, 6.402, 16.61], [-0.954, 3.367, 16.938], [-0.968, 8.511, 16.993], [0.258, 6.023, 17.616], [0.249, 0.979, 17.626], [-2.258, 4.801, 18.342], [2.581, 4.792, 18.355], [0.67, 8.601, 18.649], [0.457, 3.575, 18.743], [-2.08, 7.364, 19.288], [-2.033, 2.326, 19.309], [4.228, 4.841, 20.021], [-0.786, 5.09, 20.127], [0.383, 1.901, 20.398], [0.407, 7.187, 20.446], [1.629, 4.648, 21.098], [-3.322, 4.664, 21.068]]}, "structure_relaxed_in_r2scan": {"lattice_angstrom": [[5.035, 5.035, 0.0], [-5.035, 5.035, 0.0], [0.557, -0.328, 33.541]], "species": ["Si", "Ni", "Si", "Ni", "Sc", "Sc", "Ni", "Si", "Ni", "Sc", "Sc", "Sc", "C", "C", "C", "C", "C", "C", "C", "C", "C", "C", "C", "C", "C", "C", "C", "C", "C", "C", "C", "C", "C", "C", "C", "C", "C", "C", "C", "C", "C", "C", "C", "C", "C", "C", "C", "C", "C", "C", "C", "C", "C", "C", "C", "C", "C", "C", "C", "C", "C", "C", "C", "C", "C", "C", "C", "C", "C", "C", "C", "C", "C", "C", "C", "C", "C", "C", "C", "C", "C", "C", "C", "C", "C", "C", "C", "C", "C", "C", "C", "C", "C", "C", "C", "C", "C", "C", "C", "C", "C", "C", "C", "C", "C", "C", "C", "C", "C", "C", "C", "C", "C", "C", "C", "C", "C", "C", "C", "C", "C", "C", "C", "C", "C", "C", "C", "C", "C", "C", "C", "C", "C", "C", "C", "C", "C", "C", "C", "C", "C", "C", "C", "C", "C", "C", "C", "C", "C", "C", "C", "C", "C", "C", "C", "C", "C", "C", "C", "C", "C", "C", "C", "C", "C", "C", "C", "C", "C", "C", "C", "C", "C", "C", "C", "C", "C", "C", "C", "C", "Sc", "Sc", "Sc", "Si", "Ni", "Si", "Sc", "Sc", "Si", "Ni", "Si", "Ni", "Sc", "Sc", "Ni", "Si", "Si", "Ni", "Sc", "Sc", "Ni", "Si", "Si", "Ni", "Sc", "Sc", "Ni", "Si", "Si", "Ni", "Sc", "Sc", "Ni", "Si", "Si", "Ni", "Sc", "Sc"], "cartesian_positions_angstrom": [[3.278, 3.637, -11.832], [-1.379, 3.738, -11.739], [1.554, 7.547, -11.556], [1.27, 2.575, -11.409], [3.722, 6.267, -10.599], [-1.166, 6.296, -10.521], [0.032, 8.925, -10.574], [-3.849, 5.985, -9.865], [1.278, 6.241, -9.739], [0.075, 3.653, -9.31], [-2.783, 3.763, -9.203], [2.841, 3.764, -9.112], [-1.268, 2.109, -8.003], [-1.255, 7.067, -8.026], [3.77, 5.513, -8.015], [-1.258, 5.43, -8.007], [1.258, 5.448, -7.935], [1.252, 7.076, -7.948], [-3.781, 5.528, -7.965], [1.269, 2.154, -7.922], [-0.013, 7.444, -7.179], [-0.012, 0.109, -7.178], [2.518, 7.455, -7.132], [-2.513, 5.136, -7.143], [-0.014, 5.116, -7.129], [-2.507, 7.454, -7.115], [2.527, 5.139, -7.125], [-0.008, 2.443, -7.118], [-0.005, 8.809, -6.347], [-2.527, 3.778, -6.313], [2.534, 3.78, -6.301], [-0.012, 3.78, -6.302], [-0.01, 1.257, -6.158], [2.525, 6.296, -6.138], [-0.008, 6.294, -6.15], [-2.511, 6.294, -6.141], [3.783, 3.778, -5.391], [1.253, 8.814, -5.398], [-1.266, 3.78, -5.381], [1.258, 3.774, -5.39], [1.258, 6.288, -5.3], [1.252, 1.262, -5.302], [3.78, 6.297, -5.291], [-1.257, 6.292, -5.295], [-3.78, 5.033, -4.454], [-1.255, 7.559, -4.451], [1.256, 7.555, -4.458], [1.259, 5.022, -4.451], [-1.259, 2.528, -4.447], [3.782, 5.029, -4.449], [1.258, 2.527, -4.449], [-1.26, 5.03, -4.447], [0.0, 0.0, -3.561], [0.0, 2.518, -3.561], [-2.518, 2.518, -3.561], [-2.518, 5.036, -3.561], [2.518, 2.518, -3.561], [2.518, 5.036, -3.561], [0.0, 5.036, -3.561], [0.0, 7.553, -3.561], [0.0, 1.259, -2.67], [0.0, 3.777, -2.67], [-2.518, 3.777, -2.67], [-2.518, 6.294, -2.67], [2.518, 3.777, -2.67], [2.518, 6.294, -2.67], [0.0, 6.294, -2.67], [0.0, 8.812, -2.67], [-3.777, 3.777, -1.78], [1.259, 1.259, -1.78], [-1.259, 1.259, -1.78], [-1.259, 3.777, -1.78], [-1.259, 6.294, -1.78], [3.777, 3.777, -1.78], [1.259, 3.777, -1.78], [1.259, 6.294, -1.78], [-3.777, 5.036, -0.89], [1.259, 2.518, -0.89], [-1.259, 2.518, -0.89], [-1.259, 5.036, -0.89], [-1.259, 7.553, -0.89], [3.777, 5.036, -0.89], [1.259, 5.036, -0.89], [1.259, 7.553, -0.89], [-2.518, 2.518, 0.0], [-2.518, 5.036, 0.0], [0.0, 0.0, 0.0], [0.0, 2.518, 0.0], [0.0, 5.036, 0.0], [0.0, 7.553, 0.0], [2.518, 2.518, 0.0], [2.518, 5.036, 0.0], [-2.518, 3.777, 0.89], [-2.518, 6.294, 0.89], [0.0, 1.259, 0.89], [0.0, 3.777, 0.89], [0.0, 6.294, 0.89], [0.0, 8.812, 0.89], [2.518, 3.777, 0.89], [2.518, 6.294, 0.89], [-1.259, 1.259, 1.78], [-1.259, 3.777, 1.78], [-3.777, 3.777, 1.78], [1.259, 1.259, 1.78], [1.259, 3.777, 1.78], [1.259, 6.294, 1.78], [-1.259, 6.294, 1.78], [3.777, 3.777, 1.78], [-1.259, 2.518, 2.67], [-1.259, 5.036, 2.67], [-3.777, 5.036, 2.67], [1.259, 2.518, 2.67], [1.259, 5.036, 2.67], [1.259, 7.553, 2.67], [-1.259, 7.553, 2.67], [3.777, 5.036, 2.67], [0.0, 0.0, 3.561], [0.0, 2.518, 3.561], [-2.518, 2.518, 3.561], [-2.518, 5.036, 3.561], [2.518, 2.518, 3.561], [2.518, 5.036, 3.561], [0.0, 5.036, 3.561], [0.0, 7.553, 3.561], [-2.518, 6.295, 4.445], [2.516, 6.295, 4.444], [-2.514, 3.776, 4.445], [2.516, 3.777, 4.445], [-0.002, 1.259, 4.455], [-0.002, 3.777, 4.455], [-0.002, 6.295, 4.455], [-0.0, 8.812, 4.456], [-3.76, 3.776, 5.337], [-3.763, 6.297, 5.338], [3.76, 6.297, 5.34], [-1.275, 6.294, 5.341], [1.272, 6.3, 5.342], [-1.273, 3.776, 5.344], [3.761, 3.776, 5.34], [1.271, 3.781, 5.34], [-3.765, 5.036, 6.223], [1.271, 5.043, 6.231], [-1.279, 5.036, 6.232], [1.275, 7.555, 6.236], [1.273, 2.521, 6.228], [-1.269, 7.554, 6.231], [3.764, 5.039, 6.227], [-1.274, 2.515, 6.238], [-0.003, 5.039, 7.067], [-0.0, 0.004, 7.065], [0.003, 7.551, 7.077], [0.004, 2.518, 7.075], [2.518, 2.525, 7.168], [2.516, 5.051, 7.178], [-2.525, 5.035, 7.17], [2.517, 7.544, 7.19], [0.002, 8.822, 7.912], [0.0, 3.786, 7.916], [0.001, 6.287, 7.932], [0.007, 1.251, 7.925], [-2.521, 6.295, 8.083], [-2.518, 3.769, 8.094], [2.514, 3.799, 8.084], [2.519, 6.292, 8.14], [-1.163, 8.83, 8.888], [-1.184, 6.283, 8.898], [1.181, 1.248, 8.911], [-1.159, 3.78, 8.911], [1.154, 8.819, 8.912], [1.156, 3.789, 8.914], [1.144, 6.281, 8.965], [-1.143, 1.246, 8.95], [-0.885, 7.567, 9.694], [-0.767, 2.508, 9.715], [0.767, 7.555, 9.743], [0.839, 2.52, 9.719], [-4.178, 5.035, 9.781], [-0.851, 5.026, 9.779], [4.266, 5.039, 9.784], [0.784, 5.029, 9.806], [2.583, 4.082, 10.917], [-2.53, 3.513, 10.925], [-2.415, 6.331, 11.054], [-0.014, 7.608, 11.578], [-0.083, 2.458, 11.546], [2.841, 6.375, 12.231], [0.216, 5.082, 12.306], [-4.861, 5.084, 12.483], [1.445, 2.717, 13.218], [1.454, 7.757, 13.34], [-2.328, 4.707, 13.478], [2.688, 4.695, 13.645], [-1.124, 7.337, 14.152], [-1.024, 2.374, 14.388], [-3.654, 6.118, 14.882], [1.238, 6.116, 14.882], [4.324, 4.866, 15.251], [-0.868, 4.961, 15.273], [1.614, 3.689, 15.956], [-3.412, 3.669, 15.982], [2.853, 6.219, 16.612], [-2.182, 6.388, 16.634], [-0.956, 3.337, 16.984], [-1.0, 8.497, 17.032], [0.26, 6.029, 17.648], [0.279, 0.97, 17.661], [-2.256, 4.771, 18.355], [2.575, 4.766, 18.377], [0.648, 8.588, 18.679], [0.458, 3.585, 18.759], [-2.097, 7.352, 19.312], [-2.061, 2.295, 19.333], [4.223, 4.866, 20.036], [-0.793, 5.073, 20.129], [0.361, 1.928, 20.427], [0.37, 7.157, 20.472], [1.602, 4.647, 21.129], [-3.341, 4.675, 21.032]]}}], "notes_on_the_results": {"notes": ["the search could add or remove atoms at the chemical potentials given, as if from a reservoir, and the interface energy includes what that gained; had the two crystals been their only source, with pure elements left over, the same cells would give 5.03 J/m², or less if those elements reacted in turn"]}, "run_times": ["structure search with the learned potential PET-MAD, 3 runs (213 to 240 atoms): 798 to 1,664 s each on 16 vCPUs (AMD EPYC, Intel Xeon).", "r²SCAN relaxation in our DFT code (218 atoms): 372 s on 16 vCPUs (AMD EPYC).", "r²SCAN single point in our DFT code (218 atoms): 549 s on 16 vCPUs (AMD EPYC)."]}